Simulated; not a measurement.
{"material": "amorphous SiO₂/largely crystalline HfO₂ with an oxide layer of 75% Sr and 25% Sc", "family": "dipole layers between amorphous silica and largely crystalline hafnia", "design": {"dopant": "Sc", "codopant": "Sr", "share": 75}, "added_cations_1e14_per_cm2": {"Sc": 1.81, "Sr": 5.44}, "method": "Learned potentials made this structure. NEP89 quenched the two films, and PET-MAD relaxed them, and then, with every mass set to 25 u, melted the middle of the stack at 5000 K, held it at 3200 K for 4.5 ps, cooled it to 1400 K in 9 ps and then to 100 K, and relaxed it. r²SCAN at 500 eV (PAW, Γ point, dipole correction) then relaxed it for up to 12 steps, towards 0.12 eV/Å. Atoms tagged 0 stayed where the potentials put them, and those tagged 2 moved as one body. The undoped stacks' and crystalline oxides' values were calculated beforehand in the DFT code, with the same PAW files. A threshold shift is the vacuum step of a blank, which is the same stack with a layer of HfO₂, less this stack's.", "check_against_measurements": "This method missed its check: for six elements, differences between mean shifts were 0.32 V off, where 0.25 was allowed and predicting no change gives 0.44. That supports a large change's direction, and not its size. The other quantities are unchecked. Measured with Sc alone, in other stacks: −0.05 V for a whole film of its oxide, with fixed charge taken out (Adachi et al., ECS Transactions 11(4), 157, 2007). Measured with Sr alone, in other stacks: the most negative of five caps of unknown dose (Kirsch et al., Applied Physics Letters, 2008), whose shifts were 0.25 to 0.6 V in size (Sivasubramani et al., VLSI Symposium 2007).", "limits": "There is no silicon channel, gate metal or fixed charge, and the layer was put at the interface by hand. The potentials have no explicit long-range electrostatics. PET-MAD's energies favour large dipoles more than r²SCAN's do, so it probably exaggerates differences between layers. The slab's free faces can set its gap. The melt's height is fixed by an assumed volume for each oxide, which the added thickness mostly repeats.", "note": "This is one small glass. Its step scatters from glass to glass by 0.6 to 1.2 V, depending on the layer, so only the mean of many is a prediction. A state's shares are as the DFT code divides it among the atoms, and another division would give other shares.", "zero_of_the_shifts": "The blank only adds HfO₂ to HfO₂, which should shift nothing, yet its vacuum step lies 0.26 ± 0.05 V from that of the stack with no layer, for an unknown cause. So the zero of these shifts is unsure by about that much, and those from the blank were mostly more negative than the measured ones.", "threshold_shift_of_all_cells_V": {"mean": -0.955, "standard_error": 0.077, "cells": 127, "mean_from_the_stack_with_no_layer": -0.691}, "r2SCAN": {"vacuum_step_hafnia_less_silica_eV": -1.312, "slab_gap_eV": 3.944, "highest_filled_state_shares": {"Si": 0.04, "O": 0.94, "Hf": 0.0, "Sr": 0.01, "Sc": 0.0}, "lowest_empty_state_shares": {"Si": 0.02, "O": 0.51, "Hf": 0.17, "Sr": 0.11, "Sc": 0.18}, "threshold_shift_V": -0.709, "largest_force_left_eV_per_angstrom": 0.576, "dopants": {"Sc": {"effective_coordination_number": 4.95, "oxygen_bond_angstrom": 2.093, "share_of_its_oxygens_on_Si": 0.27, "share_of_its_oxygens_on_Hf": 0.91}, "Sr": {"effective_coordination_number": 4.85, "oxygen_bond_angstrom": 2.478, "share_of_its_oxygens_on_Si": 0.4, "share_of_its_oxygens_on_Hf": 0.68}}, "Si_O_Si_bridges": 43, "oxygens_on_one_Si": 10, "O_O_bonds": 0}, "structure_from_the_learned_potentials": {"cell_angstrom": [10.5, 10.5, 29.0], "elements": "Si O O Si O O Si O O O O O O O O O O O Si Si O Si O O O O Si Si O O Si O O Si Si O Si O Si Si O O O O Si Si O O O O O O O Si Si O O O Si Si Si O O Si O O O Si O O O Si O Hf Hf O Hf O O O Hf O O Hf O O O O O O Hf Hf Hf O O O O Hf O Hf Hf O O Hf Hf O O Hf O Hf Hf O Hf O Hf O Hf O O O O O Hf O O Hf O O O Hf O O O O O O O O O O O Hf O Hf O O O O Sr O Sc O Sr O Sc O Sr Sr O Sr Sr", "tags": "11011001011100100110111101100100010001010000011110010010001101101000101011122212211221222112121122221112122112222112111122112212112121122122111211111111111111111", "positions_angstrom": [[4.57, 9.919, 11.49], [3.76, 6.686, 9.785], [6.627, 9.704, 5.393], [10.162, 0.854, 11.365], [7.272, 4.786, 13.072], [6.718, 4.893, 7.587], [4.509, 2.993, 8.3], [5.88, 2.921, 9.132], [7.6, 8.615, 7.684], [8.682, 0.553, 12.03], [5.898, 6.045, 11.393], [8.736, 8.985, 9.845], [5.556, 5.339, 5.249], [1.045, 4.351, 5.91], [4.262, 9.966, 9.905], [8.348, 3.036, 8.25], [1.243, 9.675, 5.524], [7.542, 4.406, 10.281], [9.706, 6.224, 10.162], [0.204, 8.68, 6.3], [4.732, 8.292, 11.7], [7.321, 0.158, 12.934], [0.735, 0.952, 12.613], [8.615, 6.569, 8.976], [4.457, 6.346, 7.369], [5.952, 0.117, 11.962], [5.1, 7.181, 10.549], [7.862, 9.688, 6.469], [9.864, 2.401, 6.213], [1.915, 3.478, 10.909], [4.021, 10.445, 8.409], [7.293, 3.114, 5.802], [2.915, 6.08, 5.276], [0.695, 3.373, 9.904], [3.371, 5.82, 8.432], [4.822, 3.277, 6.72], [7.117, 3.914, 8.83], [7.526, 9.209, 13.635], [1.555, 5.878, 6.166], [7.382, 5.3, 11.6], [3.652, 4.265, 8.849], [3.831, 10.454, 5.289], [1.917, 5.953, 7.747], [3.85, 1.557, 8.499], [6.113, 4.17, 6.248], [1.941, 0.009, 13.27], [6.259, 7.8, 9.631], [7.655, 3.812, 16.524], [3.253, 10.394, 12.273], [1.891, 1.73, 6.142], [5.171, 9.845, 7.428], [10.154, 2.209, 10.486], [8.015, 0.734, 6.958], [0.844, 2.901, 6.646], [6.314, 4.774, 16.357], [9.223, 9.119, 5.792], [2.683, 10.059, 7.574], [0.941, 3.118, 8.26], [10.348, 8.921, 9.514], [7.756, 7.949, 9.08], [2.395, 0.167, 6.087], [10.391, 4.818, 9.933], [0.287, 7.466, 10.165], [8.362, 2.306, 6.779], [0.339, 10.188, 10.389], [4.749, 7.971, 5.37], [0.517, 7.113, 5.908], [4.431, 6.442, 5.755], [8.748, 6.261, 11.522], [0.293, 8.938, 7.907], [7.065, 1.285, 14.102], [5.069, 9.499, 5.828], [9.329, 7.149, 16.27], [6.282, 2.013, 19.596], [9.075, 0.562, 18.482], [3.704, 9.115, 21.931], [4.821, 7.367, 22.22], [6.186, 0.364, 23.692], [5.467, 5.168, 17.751], [3.702, 5.62, 21.932], [4.819, 0.366, 22.217], [5.06, 9.403, 17.973], [5.281, 1.888, 17.804], [7.484, 9.109, 23.321], [3.704, 2.118, 21.93], [10.222, 7.457, 20.068], [8.954, 5.613, 21.932], [6.23, 2.11, 21.734], [8.629, 0.36, 23.743], [7.346, 7.686, 18.849], [6.144, 9.074, 19.584], [2.236, 9.114, 23.325], [9.218, 7.207, 18.242], [3.38, 3.868, 23.744], [1.251, 9.032, 13.517], [8.158, 5.354, 18.835], [8.628, 3.858, 23.742], [4.818, 3.868, 22.218], [8.633, 7.362, 23.749], [7.481, 2.109, 23.318], [1.118, 9.104, 19.558], [3.611, 6.33, 13.373], [5.513, 3.862, 20.042], [2.233, 2.116, 23.32], [1.991, 7.169, 13.948], [0.937, 3.866, 23.694], [8.955, 9.109, 21.931], [1.5, 5.513, 19.674], [2.167, 7.153, 15.855], [10.073, 7.361, 22.223], [10.069, 3.861, 22.218], [0.984, 9.105, 21.741], [7.484, 5.61, 23.321], [8.043, 2.474, 18.844], [3.658, 0.332, 18.415], [3.385, 7.368, 23.751], [1.349, 2.188, 19.707], [4.968, 0.413, 20.093], [5.285, 3.64, 15.756], [2.348, 0.395, 19.959], [6.232, 9.108, 21.737], [6.192, 7.362, 23.694], [3.789, 3.618, 17.252], [2.573, 3.788, 15.695], [6.187, 3.864, 23.692], [2.233, 5.616, 23.324], [2.249, 7.381, 19.634], [0.98, 2.11, 21.736], [2.7, 5.206, 17.858], [9.38, 3.876, 18.089], [6.231, 5.611, 21.736], [10.387, 3.856, 20.01], [0.981, 5.61, 21.738], [2.5, 3.776, 19.959], [8.435, 0.737, 16.54], [3.379, 0.367, 23.742], [8.953, 2.109, 21.928], [7.433, 0.127, 19.516], [0.942, 7.361, 23.699], [0.938, 0.366, 23.693], [10.494, 2.04, 18.136], [6.334, 5.692, 19.58], [5.113, 7.276, 20.058], [10.069, 0.36, 22.219], [10.313, 0.361, 20.124], [2.396, 0.695, 14.613], [9.95, 9.212, 18.092], [6.642, 6.111, 15.601], [9.381, 9.247, 15.24], [2.29, 9.488, 17.894], [1.297, 5.325, 16.267], [2.646, 2.031, 17.851], [2.814, 4.016, 13.01], [0.872, 5.576, 14.075], [6.904, 1.919, 15.936], [10.254, 3.968, 16.255], [1.002, 1.929, 15.94], [5.892, 7.164, 13.68], [0.172, 5.654, 18.118], [8.943, 5.288, 14.654], [3.682, 7.445, 17.662]]}, "structure_after_r2SCAN": {"cell_angstrom": [10.5, 10.5, 29.0], "elements": "Si O O Si O O Si O O O O O O O O O O O Si Si O Si O O O O Si Si O O Si O O Si Si O Si O Si Si O O O O Si Si O O O O O O O Si Si O O O Si Si Si O O Si O O O Si O O O Si O Hf Hf O Hf O O O Hf O O Hf O O O O O O Hf Hf Hf O O O O Hf O Hf Hf O O Hf Hf O O Hf O Hf Hf O Hf O Hf O Hf O O O O O Hf O O Hf O O O Hf O O O O O O O O O O O Hf O Hf O O O O Sr O Sc O Sr O Sc O Sr Sr O Sr Sr", "tags": "11011001011100100110111101100100010001010000011110010010001101101000101011122212211221222112121122221112122112222112111122112212112121122122111211111111111111111", "positions_angstrom": [[4.594, 9.906, 11.468], [3.761, 6.684, 9.783], [6.627, 9.704, 5.393], [10.196, 0.81, 11.304], [7.218, 4.684, 13.016], [6.718, 4.893, 7.587], [4.509, 2.993, 8.3], [5.871, 2.936, 9.146], [7.6, 8.615, 7.684], [8.722, 0.51, 11.94], [5.996, 6.088, 11.3], [8.728, 8.97, 9.85], [5.556, 5.339, 5.249], [1.045, 4.351, 5.91], [4.212, 9.936, 9.898], [8.348, 3.036, 8.25], [1.243, 9.675, 5.524], [7.585, 4.356, 10.276], [9.686, 6.189, 10.169], [0.204, 8.68, 6.3], [4.69, 8.282, 11.72], [7.386, 0.06, 12.833], [0.769, 0.77, 12.568], [8.525, 6.548, 9.05], [4.457, 6.346, 7.369], [6.014, 0.05, 11.853], [5.092, 7.197, 10.55], [7.862, 9.688, 6.469], [9.864, 2.401, 6.213], [1.983, 3.408, 10.835], [4.021, 10.445, 8.409], [7.293, 3.114, 5.802], [2.915, 6.08, 5.276], [0.714, 3.359, 9.894], [3.371, 5.82, 8.432], [4.822, 3.277, 6.72], [7.117, 3.914, 8.83], [7.621, 9.104, 13.487], [1.555, 5.878, 6.166], [7.392, 5.252, 11.577], [3.652, 4.265, 8.849], [3.831, 10.454, 5.289], [1.917, 5.953, 7.747], [3.85, 1.557, 8.499], [6.113, 4.17, 6.248], [1.915, -0.345, 13.048], [6.202, 7.903, 9.624], [7.892, 3.672, 16.253], [3.344, 10.508, 12.298], [1.891, 1.73, 6.142], [5.171, 9.845, 7.428], [10.182, 2.209, 10.508], [8.015, 0.734, 6.958], [0.844, 2.901, 6.646], [6.541, 4.611, 16.097], [9.223, 9.119, 5.792], [2.683, 10.059, 7.574], [0.941, 3.118, 8.26], [10.333, 8.89, 9.492], [7.713, 7.963, 9.092], [2.395, 0.167, 6.087], [10.406, 4.801, 9.938], [0.254, 7.429, 10.12], [8.362, 2.306, 6.779], [0.353, 10.185, 10.29], [4.749, 7.971, 5.37], [0.517, 7.113, 5.908], [4.431, 6.442, 5.755], [8.791, 6.176, 11.576], [0.293, 8.938, 7.907], [7.086, 1.175, 13.979], [5.069, 9.499, 5.828], [9.688, 6.927, 15.931], [6.626, 1.778, 19.27], [9.43, 0.335, 18.143], [4.11, 8.879, 21.587], [5.228, 7.131, 21.876], [6.593, 0.128, 23.348], [5.714, 4.933, 17.517], [4.109, 5.384, 21.587], [5.225, 0.13, 21.873], [5.428, 9.179, 17.598], [5.628, 1.658, 17.471], [7.891, 8.873, 22.976], [4.11, 1.882, 21.585], [10.601, 7.209, 19.718], [9.361, 5.377, 21.587], [6.637, 1.874, 21.389], [9.035, 0.124, 23.398], [7.685, 7.462, 18.486], [6.493, 8.845, 19.225], [2.642, 8.878, 22.98], [9.559, 6.988, 17.9], [3.786, 3.632, 23.399], [1.417, 8.648, 12.737], [8.503, 5.141, 18.546], [9.035, 3.622, 23.397], [5.225, 3.632, 21.873], [9.04, 7.126, 23.404], [7.888, 1.873, 22.974], [1.484, 8.866, 19.209], [3.831, 6.065, 13.026], [5.884, 3.622, 19.738], [2.64, 1.88, 22.975], [2.202, 6.917, 13.523], [1.344, 3.63, 23.349], [9.362, 8.873, 21.587], [1.834, 5.294, 19.296], [2.457, 6.966, 15.42], [10.479, 7.125, 21.879], [10.475, 3.625, 21.874], [1.391, 8.868, 21.396], [7.89, 5.374, 22.976], [8.36, 2.239, 18.467], [4.0, 0.091, 18.069], [3.792, 7.132, 23.406], [1.693, 1.94, 19.335], [5.327, 0.172, 19.746], [5.502, 3.503, 15.485], [2.718, 0.165, 19.62], [6.638, 8.872, 21.392], [6.598, 7.126, 23.35], [4.008, 3.411, 16.955], [2.808, 3.54, 15.357], [6.594, 3.628, 23.348], [2.64, 5.38, 22.979], [2.609, 7.137, 19.266], [1.387, 1.874, 21.391], [2.962, 5.058, 17.438], [9.685, 3.666, 17.756], [6.638, 5.375, 21.391], [10.765, 3.627, 19.67], [1.388, 5.374, 21.394], [2.89, 3.531, 19.431], [8.788, 0.541, 16.219], [3.786, 0.131, 23.398], [9.36, 1.873, 21.584], [7.791, -0.103, 19.175], [1.348, 7.125, 23.354], [1.344, 0.13, 23.349], [10.824, 1.837, 17.785], [6.678, 5.477, 19.258], [5.472, 7.067, 19.729], [10.476, 0.124, 21.874], [10.69, 0.152, 19.773], [2.008, -0.176, 14.605], [10.302, 8.984, 17.76], [6.859, 6.025, 15.48], [9.738, 9.074, 14.928], [2.658, 9.226, 17.574], [1.541, 5.147, 15.884], [2.957, 1.736, 17.443], [3.209, 3.777, 12.775], [1.091, 5.349, 13.746], [7.166, 1.738, 15.826], [10.482, 3.782, 15.906], [1.194, 1.737, 15.547], [6.004, 7.115, 13.645], [0.481, 5.427, 17.77], [9.16, 5.118, 14.336], [4.019, 7.219, 17.257]]}, "run_times": ["melt and quench of 2 cells with the learned potential PET-MAD, 64 runs (161 atoms): 1,983 to 5,101 s each on 4 vCPUs (AMD EPYC, Intel Xeon).", "r²SCAN relaxation, 127 runs (161 atoms): 94 to 748 s each on 16 vCPUs (AMD EPYC, Intel Xeon).", "HSE06 single point, 4 runs (161 atoms): 388 to 964 s each on 16 vCPUs (AMD EPYC, Intel Xeon)."]}